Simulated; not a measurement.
{"formula": "PbF2", "space_group": "Fm-3m", "property": "sound speeds, the Debye temperature, and rough estimates of the thermal conductivity", "method": {"name": "Christoffel's equation for sound, starting from the crystal as relaxed in rVV10", "program": "VASP 6.6.1", "run_in": "rVV10", "by_quantity": ["Debye temperature, longitudinal speed of sound, transverse speed of sound: rVV10, from the elastic constants"], "in_general": "The elastic constants, from strained cells in the ground state's own method, give the speeds and the Debye temperature. Cahill's model gives the conductivity of a glass, and Slack's formula a rough one for the crystal, with no scattering calculated and the anharmonicity guessed from Poisson's ratio. In our test on 51 measured crystals, with r²SCAN's elastic constants, Slack's was typically off by a factor of 2.6, either way. The ground state's own program gives the stresses. Our own scripts fit the elastic constants to them, and apply the published formulas."}, "values": {"longitudinal_sound_speed_of_a_polycrystal_in_km/s": 3.69, "shear_sound_speed_of_a_polycrystal_in_km/s": 1.72, "Debye_mean_of_the_sound_speeds_in_km/s": 1.93, "highest_sound_speed_in_any_direction_in_km/s": 3.75, "lowest_sound_speed_in_any_direction_in_km/s": 1.66, "acoustic_impedance_of_a_polycrystal_in_MRayl": 28.2, "Debye_temperature_from_the_elastic_constants_in_K": 221, "least_lattice_thermal_conductivity_at_300_K_by_Cahill's_model_in_W/(m_K)": 0.55, "lattice_thermal_conductivity_at_300_K_by_Slack's_formula_in_W/(m_K)": 2.2}, "structure": {"cell": {"a": 5.976}, "sites": [["Pb", "4a", 0, 0, 0], ["F", "8c", 0.25, 0.25, 0.25]], "relaxed_in": "rVV10", "starting_structure": "a measured one from the Crystallography Open Database"}, "notes_on_the_results": {"notes": ["Sound, from the elastic constants by VASP's rVV10: in a polycrystal 3.69 km/s lengthwise and 1.72 in shear, from a bulk modulus of 73.9 GPa, a shear modulus of 22.5 GPa and a density of 7.63 g/cm³. Its acoustic impedance is 28.2 MRayl.", "The three waves' speeds in km/s are 3.75, 1.66 and 1.66 along a. Over all directions they range from 1.66 to 3.75.", "Debye temperature: 221 K, from a mean speed of 1.93 km/s, which is over the single crystal's directions and weights the slowest waves most.", "Cahill's model gives 0.55 W/(m K) at 300 K for the conductivity that its lattice would have as a glass, which is roughly the least that it could have.", "Slack's formula gives 2.2 W/(m K) at 300 K, for 3 atoms in the primitive cell and a Grüneisen parameter of 2.23, which is only guessed from Poisson's ratio, 0.36. No scattering of phonons was calculated."]}, "run_times": {"this_calculation": ["The learned potential PET-OMat, finite-difference Hessian to precondition DFT's relaxation, 2 runs (3 atoms): 8 to 9 s each on 4 vCPUs (AMD EPYC).", "VASP, rVV10 relaxation in a fixed cell for the elastic constants, 2 runs (3 atoms, 7×7×7 k-mesh, 3 steps): 45 to 58 s each on 16 vCPUs (AMD EPYC).", "Together these used 29 vCPU-minutes."]}}